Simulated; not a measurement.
{"formula": "K2ZnCl4", "space_group": "Pna2_1", "property": "orbital make-up of the electronic states", "method": {"name": "r²SCAN+rVV10, with Löwdin's projections of the states", "program": "our DFT code", "known_error": "In our tests on 61 crystals, our DFT code and VASP agreed within 0.05 eV on a centre and 1 point on a share nine times in ten, but another choice of orbitals often changes a share by 10 to 60% of itself, and typically moves a centre by 0.1 eV, or by 0.3 for an early metal's d and 0.7 for a metal's p."}, "notes": ["Our DFT code projects the states on free atoms' orbitals, made orthogonal by Löwdin's method, and our own script averages over energy, so counts and shares are approximate.", "A shell's centre is the mean energy of the middle 80% of its filled states, over all its element's atoms, and its marks are the means around their 10% and 90% points. Its count includes its share of the bonds, so a formally empty shell has one too.", "In our tests against measurement (in arXiv:1505.05245 and arXiv:2007.11150), r²SCAN put the d states of Zn and Cd 1.6 to 3.2 eV too high.", "Energies are from the valence-band top, and states are counted down to −17 eV. A shell may have gaps between its marks, so its centre is a mean and needn't be a level. Weight in a distant band can pull a mark far out, and the centre too.", "The shares of the highest filled and the lowest empty state are means over any states that are degenerate with them. Those within 0.3 eV can differ, since a flatter band nearby can outweigh that state.", "The remaining notes are on the crystal's structure and ground state.", "The gap of a halide in r²SCAN+rVV10 is typically 25 to 35% too narrow, by our tests."], "caution": "Some of these results are doubtful; see the notes after them.", "values": {"filled_shells": {"K 3p": {"electrons_per_atom": 6.0, "centre_eV": -11.5, "lower_mark_eV": -11.7, "upper_mark_eV": -11.3}, "Zn 3d": {"electrons_per_atom": 10.0, "centre_eV": -4.86, "lower_mark_eV": -5.0, "upper_mark_eV": -3.4}, "Cl 3p": {"electrons_per_atom": 5.7, "centre_eV": -1.22, "lower_mark_eV": -3.1, "upper_mark_eV": -0.4}}, "shares_within_0.3_eV_of_the_valence_band_top_percent": {"Cl 3p": 94, "Zn 3d": 5, "the rest": 1}, "shares_within_0.3_eV_of_the_conduction_band_bottom_percent": {"Cl 3p": 8, "the rest": 92}, "shares_of_the_highest_filled_state_percent": {"Cl 3p": 94, "Zn 3d": 5, "the rest": 1}, "shares_of_the_lowest_empty_state_percent": {"Cl 3p": 6, "the rest": 94}}, "structure": {"cell": {"a": 8.83, "b": 12.405, "c": 7.012}, "sites": [["K", "4a", 0.0192, 0.1787, 0], ["K", "4a", 0.1156, 0.4304, 0.4989], ["Zn", "4a", 0.2162, 0.0746, 0.4978], ["Cl", "4a", 0.0362, 0.9205, 0.9932], ["Cl", "4a", 0.1766, 0.6534, 0.7417], ["Cl", "4a", 0.1861, 0.4051, 0.9982], ["Cl", "4a", 0.1785, 0.6542, 0.2541]], "relaxed_in": "r²SCAN+rVV10", "starting_structure": "a calculated one from the Materials Project"}, "ground_state": {"method": "r²SCAN+rVV10", "program": "our DFT code", "energy_above_hull_meV_per_atom": 8, "magnetic_order": "none"}, "notes_on_the_results": {"notes": ["The highest energy at which K 3p holds most of the states is −11.21 eV, and the next band begins 6.20 eV above that.", "The rest of the states lies in shells that aren't named, such as most elements' outer s, or in no orbital, as between the atoms. At the conduction-band bottom it is so large that the named shells are a poor description. Most metals' empty p shells aren't projected on, so their neighbours' counts and shares take in part of that weight.", "The remaining notes are on the crystal's structure and ground state.", "The crystal's structure is within 0.1 Å of space group Pnma.", "The crystal lies 8 meV per atom above another structure of this formula, in space group Pna2_1."]}, "run_times": {"this_property": ["Our DFT code, r²SCAN+rVV10 single point with density of states (28 atoms, 36 k-points, 280-point k-mesh for the density of states): 2.5 min on 16 vCPUs (AMD EPYC)."]}}